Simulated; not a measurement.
{"fragment": "Ta(N(CH3)2)2", "formula": "TaC4H12N2", "face": "TaSi₂(10-12)", "about": "Part of a network of reactions for the thermal atomic layer deposition of TaSi2 on itself. The slab was cut from the crystal at rev-vdW-DF2's lattice (a = 4.800, c = 6.586 Å), and is 7.6 Å thick, with its lowest 52% of atoms held and Si outermost. In rev-vdW-DF2 it had the lowest surface energy of 24 endings of 6 low-index faces that aren't polar, each in its smallest cell, at chemical potentials midway between those of the film's equilibria with its two neighbouring solids. In rev-vdW-DF2's tests of this slab with Cl, CO and an adatom, a finer k-mesh than the energies' moved an energy of adsorption by up to 0.009 eV (0.6%), a wider cell (where the site was the same) by 0.01 eV (0.7%), and more held layers by 0.06 eV (3.8%), where the percentages are of those energies' mean size.", "method": "Plane-wave PAW DFT. rev-vdW-DF2 made the structures and vibrations, from starts that learned potentials proposed, and r²SCAN+rVV10, optB88-vdW and RPBE are single points on those structures. optB88-vdW is close kin to rev-vdW-DF2, so their agreement shows little, and RPBE has no dispersion, so it binds large fragments too weakly. A star marks what is adsorbed. Each fragment is alone in its cell on a clean face, where a film that grows is crowded and rough. Energies are electronic, with no zero-point energy unless they say so. The slab is Ta27Si60, with its lowest 45 atoms held, in a cell of 1.53 nm² by 25 Å, with a dipole correction. Its k-mesh is 2×2 shifted for structures and 3×3 shifted for energies, which are extrapolated from a Gaussian smearing of 0.2 eV. Each energy had a search for lower electronic states. rev-vdW-DF2's also tested for a magnet, and the other methods have spin only where it found one. Free molecules and solids were relaxed in rev-vdW-DF2 too, in cells and meshes of their own, and each method has one cutoff for them and the slab. Atoms count as bonded within 1.22 times the sum of their covalent radii plus 0.1 Å, and hollows of different stacking aren't told apart. Wavenumbers are with the slab held still, so by the reduced mass the stretch of a bond to one of its atoms is too low, by up to about half where that atom is much the lighter.", "search": "The learned potential PET-MAD relaxed 112 starts, which were made by docking it at random sites. It then tried 96 changes to the lowest. Another learned potential relaxed 144 more starts. DFT relaxed 5 of the proposed structures.", "known_errors": ["Against 9 binding energies of H, O and small molecules on Ru, Rh and Ir, derived from measurements, the mean absolute error was 0.33 eV (29% of the mean size) in rev-vdW-DF2, 0.49 (43%) in r²SCAN+rVV10, 0.33 (29%) in optB88-vdW and 0.29 (25%) in RPBE. In rev-vdW-DF2, all of them were too strong. RPBE's error is mostly that of NH₃ and two alkanes, which it binds too weakly or not at all. In rev-vdW-DF2, 7 differences between them of over 0.2 eV (0.61 on average) were 25% off, and 100% had the right sign. So rev-vdW-DF2 missed our pass mark (0.2 eV and 25%, with differences under 50% off and 85% right in sign). Trends between faces are barely tested. No measured case had a halogen, a precursor or a large ligand, or was on Mo or a compound.", "In all 26 whole reactions that were checked against tabulated enthalpies (of metal halides, carbonyls and RuO₄), all four methods put the way from the gaseous precursor to the film too far uphill, by a mean 1.6 to 1.9 eV a molecule (47% to 57% of the mean size). Their spread doesn't show this error, and how it's shared among the steps is unknown.", "A random 75 early fragments were searched again, about three times as hard and from another seed. In rev-vdW-DF2 that found a state over 0.1 eV lower (3% of a mean formation energy) in 6 of them, by at most 0.8 eV. The larger ones among them had had about 50 to 65 starts on PET-MAD, where later ones have 112."], "formation_energy_eV": {"reaction": "Ta(solid) + 4 CH4(g) + 2 NH3(g) → Ta(N(CH3)2)2* + 5 H2(g)", "rev-vdW-DF2": 1.54, "r²SCAN+rVV10": 1.79, "optB88-vdW": 1.41, "RPBE": 3.34, "range": "1.93 eV, 96% of their mean size (0.38 eV without RPBE)", "signs": "agree"}, "in_rev-vdW-DF2": {"bonded": "Ta to 5 Si and 2 Ta; N to 1 Si", "bonds_to_the_slab_Å": {"Ta1–Si(s)": [2.57, 2.66, 2.7, 2.72, 2.85], "Ta1–Ta(s)": [3.18, 3.37], "N6–Si(s)": [1.86]}, "own_bonds_Å": {"Ta1–N6": 2.33, "C2–N6": 1.48, "N6–C7": 1.48, "Ta1–N15": 2.0, "C11–N15": 1.46, "N15–C16": 1.46}, "bader_charge_e": 0.25, "bader_charges_e": {"Ta1": 1.38, "C2": 0.29, "N6": -1.37, "C7": 0.28, "C11": 0.34, "N15": -1.12, "C16": 0.33}, "work_function_eV": {"clean": 4.94, "with_it": 3.92}, "d_band_centre_of_the_bonded_atoms_when_clean_eV": 0.62, "largest_move_of_a_slab_atom_Å": 0.24, "poses_and_their_eV_above_it_on_the_structures_mesh": [["Ta to 5 Si and 2 Ta; N to 1 Si", 0.0], ["Ta to 5 Si and 2 Ta; N to 1 Si", 0.09], ["Ta to 4 Si and 2 Ta; N to 1 Ta", 0.24], ["Ta to 4 Si and 2 Ta; N to 1 Ta", 0.67]], "structure_Å": "Ta1 0.00 0.00 1.01; C2 0.90 -2.82 2.36; H3 0.68 -3.86 2.63; H4 1.72 -2.83 1.63; H5 1.22 -2.28 3.26; N6 -0.30 -2.17 1.78; C7 -1.40 -2.24 2.77; H8 -2.31 -1.77 2.36; H9 -1.63 -3.29 3.01; H10 -1.11 -1.72 3.69; C11 1.60 0.75 3.54; H12 1.56 0.27 4.54; H13 2.38 0.26 2.95; H14 1.88 1.81 3.69; N15 0.31 0.66 2.87; C16 -0.76 1.26 3.66; H17 -1.73 1.16 3.15; H18 -0.57 2.33 3.83; H19 -0.84 0.77 4.65; Si(s) -0.17 0.22 -1.64; Ta(s) 0.60 2.79 -0.79; Ta(s) -2.54 -0.75 -0.76; Si(s) 1.62 -1.34 -0.68; Si(s) 2.31 1.02 -0.01; Si(s) -0.84 -2.55 0.04; Si(s) -1.75 1.64 0.08"}, "run_times": ["a search for a fragment's poses with the learned potential PET-MAD (106 atoms): 951 s on 16 vCPUs (Intel Xeon).", "relaxations with a learned potential, and not DFT (106 atoms): 33 s on one shared H100.", "rev-vdW-DF2 relaxation of a slab, 6 runs (87 to 106 atoms): 36 to 1,710 s each on 16 vCPUs (AMD EPYC, Intel Xeon).", "rev-vdW-DF2 single point on a slab, with a search for lower electronic states, 3 runs (87 to 106 atoms): 24 to 328 s each on 16 vCPUs (AMD EPYC).", "r²SCAN+rVV10 single point on a slab, with a search for lower electronic states, 2 runs (87 to 106 atoms): 135 to 434 s each on 16 vCPUs (AMD EPYC, Intel Xeon).", "optB88-vdW single point on a slab, with a search for lower electronic states, 2 runs (87 to 106 atoms): 43 to 65 s each on 16 vCPUs (AMD EPYC).", "RPBE single point on a slab, with a search for lower electronic states, 2 runs (87 to 106 atoms): 48 to 115 s each on 16 vCPUs (AMD EPYC, Intel Xeon).", "rev-vdW-DF2 force constants of an adsorbate by finite differences in the DFT code, 4 runs (106 atoms): 484 to 1,522 s each on 16 vCPUs (AMD EPYC, Intel Xeon)."]}